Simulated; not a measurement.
{"film": "amorphous In–Zn oxide (In:Zn = 1:1)", "defect": "an added H₂ molecule", "series": "H₂ molecules in amorphous In–Zn oxide (In:Zn = 1:1), from site to site", "method": "Plane-wave PAW DFT in our DFT code, at the one k-point (¼, ¼, ¼) and at the film's own fixed lattice. r²SCAN found the structures, with the middle of a smooth cutoff at 330 eV in the searches and then at 540 eV. HSE06, DD-PBE0 and HISS are single points at those structures, at 510 eV. DD-PBE0 has 1/ε∞ = 0.248 of exact exchange, by the film's calculated ε∞, and HISS is a double range-separated hybrid. An even number of electrons was relaxed without spin, and then tested for a lower magnetic state in r²SCAN, but in the hybrids only at saddles with a narrow gap. \"HSE06, relaxed\" is no single point, but has each structure converged again in HSE06. At each charge DFT relaxed starting structures about the site, and for a full shell that stayed there a learned potential proposed more. The lowest form at the site was taken, which needn't be the lowest in the cell. Where hops were searched, it then settled, step by step, into any lower minimum that it reaches with its electrons kept, either over less than 0.2 eV or, if that minimum is no hop away, by a way no higher than its lowest hop. Values are for the settled form unless they say otherwise. Only intact H₂ was searched, and a split pair may lie lower. Its turning is treated as a harmonic vibration, which is crude in a wide void. A formation energy has the Fermi level at the conduction edge, counts O from ½O₂ and H from ½H₂ at rest, and has Kumagai and Oba's correction for a charge's images. A level (q/q′) is the Fermi level at which those charges tie. Levels are counted from the same method's conduction edge in the perfect cell, with its atoms at rest, so a negative one is in the gap and a positive one in the band. That edge is at Γ, from a 2×2×2 mesh. Electrons that spread over more than a quarter of the atoms are the band's, and give no value. Atoms' shares and charges, lengths and harmonic wavenumbers are r²SCAN's. A free energy adds the ideal gas and three modes for each atom that comes or goes, and no other change in the film's vibrations or edges. To see whether the glass itself had relaxed, each full shell's form was undone, with any missing O put back in the best of up to 25 holes. A form one hop away wasn't, and may include such a gain. It's the end of one of the lowest few hops, and others may end lower. In, Ga and Zn count as bonded to O within 2.65, 2.35 and 2.5 Å, and to H within 2.45, 2.2 and 2.25. A bond to O is broken or made if it passes that by 0.15 Å on both sides. Coordinates are in Å from the O, the vacant site, the H or the middle of two H.", "film's_making": "The film is modelled by 7 cubic, periodic and stoichiometric cells of 162 atoms, with no surface and no hydrogen of their own. A learned potential cooled each from a melt, at 10 K/ps from 1,900 to 700 K, at no pressure. 5 more of this film's cells were dropped for beginning to crystallise. r²SCAN relaxed the cells to zero pressure, though a cube keeps a shear stress of about 1 GPa, and aged them: it put a vacancy (neutral, and +2) or a proton at each O, or a hydride beside each metal atom, relaxed, undid that and relaxed again, and kept any form that was over 0.04 eV lower with no O–O or metal–metal bond. A wider search can still find lower ones. A sputtered or ALD film isn't made so, and its structure may differ.", "known_errors": "At 34 sites r²SCAN's search was repeated with twice the effort and another seed. Of their 60 forms, 49 kept their energy within 0.05 eV. Seven came out lower, by up to 0.4 eV (about 30% of r²SCAN's gap), and four higher, by up to 0.75. Forms in five compositions were relaxed again in cells eight times as large, in r²SCAN at the lower cutoff and with no new search. Some bare vacancies then gave their electrons to the band, and fell by 0.4 to 1.5 eV (30% of r²SCAN's gap or more), so the small cell can hold forms that a film wouldn't. They were all three neutral ones whose filled level lay within 0.3 eV of the conduction edge, three of 13 from there to 0.7, and seven of nine at +1 within 0.6, but none of 13 deeper forms. With electrons kept at the defect, 39 levels moved by 0.05 eV (root mean square; 4% of that gap), and 81 formation energies by 0.06, but 20 others, in which more than five atoms move over 0.5 Å, by 0.18 (15%). At the same structures, 16 r²SCAN levels differed in VASP by 0.04 eV, and 40 formation energies by 0.07 (root mean squares; 3 and 5% of the gap). From each method's conduction edge, 29 levels lay on average 0.57 eV higher in r²SCAN than in the RPA with G₀W₀'s edge, and 0.40 higher in HSE06 (19 and 14% of G₀W₀'s gap). DD-PBE0's and HISS's differed from the RPA's by 2 and 5% of it (root mean squares), though their gaps are 17% wider.", "lab_check": "We found no measured energy of H₂ in such a film, so that is unchecked. In crystalline ZnO, r²SCAN's harmonic H–H stretch was 1.4% under the one that measured lines imply.", "cell": {"atoms": "In36 Zn36 O90", "side_Å": 12.78, "film's_density_g/cm³": 6.32}, "site": "cell 6, site 138, an O that was chosen beside its cell's widest void", "cell's_gap_eV": {"r²SCAN": 0.87, "HSE06": 1.94, "DD-PBE0": 2.61, "HISS": 2.83, "HSE06, relaxed": 2.01}, "charges": [{"charge": "0", "starting_structures": "33, of which 11 went to another place or bonding", "hydrogen_is": "H₂", "hydrogen": [{"nearest_O_Å": 2.377, "other_H_Å": 0.75, "Bader_charge_e": 0.01}, {"nearest_O_Å": 2.412, "other_H_Å": 0.75, "Bader_charge_e": -0.02}], "from_the_chosen_site_Å": 2.46, "film's_change": {"furthest_move": "O by 0.16 Å"}, "atoms_within_3.5_Å_xyz": "H 0.35 -0.07 -0.11; H -0.35 0.07 0.11; Zn -0.68 0.30 -2.34; Zn -1.31 -2.13 -0.07; O 2.30 -0.21 1.24; O -1.00 1.69 1.78; O 0.17 2.10 -1.67; Zn -0.77 2.67 -0.07; O 0.52 -2.74 0.06; O -2.14 -1.19 1.45; O -1.75 -1.35 -1.94; In 1.54 -2.00 1.95; In -1.13 -0.04 3.04; O 0.81 -0.87 -3.02; Zn 1.26 -2.42 -1.78; Zn 3.27 -0.05 -0.41; In 1.84 1.60 2.32; O 2.29 2.54 0.46", "H's_wavenumbers_cm⁻¹": [4250, 531, 453, 410, 374, 313], "formation_energy_eV": {"r²SCAN": 0.18, "HSE06": 0.3, "DD-PBE0": 0.29, "HISS": 0.23, "HSE06, relaxed": 0.3}, "to_add_for_a_free_energy_eV": {"for its H, against 0.05 bar of H₂": {"100 °C": 0.59, "250 °C": 0.8, "400 °C": 1.01}}}], "note_on_the_runs": "A run of rough relaxations has up to four, with the time of all and the steps of the longest.", "run_times": ["rough r²SCAN relaxations of a search, in our DFT code, 11 runs (162 to 164 atoms): 34 to 468 s each on 8 vCPUs (AMD EPYC, Intel Xeon).", "relaxations with a learned potential, and not DFT (164 atoms): 7 s on one shared H100.", "r²SCAN relaxation and single point, in our DFT code, 2 runs (162 to 164 atoms): 132 to 282 s each on 8 vCPUs (AMD EPYC).", "single points in HSE06, DD-PBE0, HISS, with the search for lower states, in our DFT code, 2 runs (162 to 164 atoms): 35 to 38 s each on one H200.", "HSE06 relaxation and single point, in our DFT code, 2 runs (162 to 164 atoms): 18 to 19 s each on one H200.", "r²SCAN force constants by finite differences, in our DFT code (164 atoms): 367 s on 8 vCPUs (Intel Xeon).", "the molecule H₂ in each method, in our DFT code (2 atoms): 56 s on one H200.", "single points in r²SCAN, HSE06, DD-PBE0, HISS, with the search for lower states, in our DFT code (162 atoms): 113 s on one H200.", "single points in HSE06, with the search for lower states, in our DFT code (162 atoms): 34 s on one H200."]}